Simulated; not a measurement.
{"formula": "Na5P3O10", "space_group": "C2/c", "property": "band gap under pressure", "method": {"name": "r²SCAN, from cells of slightly less and more volume with the shape and atoms relaxed, at 0 K", "program": "dft", "known_error": "In our tests of r²SCAN on nine mostly stiff crystals without moments, the gap's dE/d ln V was on average 1.0 eV from the measured one and its dE/dP 7 meV per GPa, though a soft crystal's error per GPa can be many times that."}, "notes": ["The remaining notes are on the crystal's structure and ground state.", "The gap in r²SCAN is typically 20 to 30% too narrow, by our tests."], "values": {"gap_slope_with_pressure_meV_per_GPa": 107, "gap_slope_with_log_volume_eV": -4.49, "least_direct_gap_slope_with_log_volume_eV": -4.64, "hydrostatic_bulk_modulus_GPa": 42.0}, "structure": {"cell": {"a": 15.918, "b": 5.201, "c": 11.186, "beta": 92.75}, "sites": [["Na", "4c", 0.25, 0.25, 0], ["Na", "8f", 0.038, 0.2395, 0.9603], ["Na", "8f", 0.1586, 0.2334, 0.7084], ["P", "4e", 0, 0.1977, 0.25], ["P", "8f", 0.1468, 0.3034, 0.4015], ["O", "8f", 0.0393, 0.0483, 0.1525], ["O", "8f", 0.0664, 0.399, 0.3071], ["O", "8f", 0.1186, 0.4094, 0.5197], ["O", "8f", 0.1501, 0.0135, 0.3931], ["O", "8f", 0.22, 0.447, 0.3525]], "relaxed_in": "r²SCAN", "starting_structure": "a measured one from the Crystallography Open Database"}, "ground_state": {"method": "r²SCAN", "program": "dft", "energy_above_hull_meV_per_atom": 0, "band_gap_eV": 5.46, "magnetic_order": "none"}, "notes_on_the_results": {"notes": ["With 2% less and more volume (steps of 0.02 in ln V), and the shape and atoms relaxed, the pressure changes by +0.89 and −0.79 GPa, which is a bulk modulus of 42.0 GPa. Each 1% of volume changes a by 0.44%, b by 0.30% and c by 0.28%, and the angles too.", "The r²SCAN gap changes by +90 meV when squeezed and by −90 meV when stretched, so dE/d ln V is −4.49 eV and dE/dP is 107.0 meV per GPa.", "The least direct gap changes by +92 meV when squeezed and by −93 meV when stretched, so its dE/d ln V is −4.64 eV and its dE/dP is 110.5 meV per GPa.", "The remaining notes are on the crystal's structure and ground state.", "Another structure of this formula, a measured one (COD 2310801) in space group C2/c too but with its atoms arranged differently, lies 7 meV per atom above the crystal."]}, "run_times": {"this_property": ["r²SCAN relaxation in a fixed cell, 9 runs (36 atoms, 96 k-points): from 16 s (2 steps) to 48 s (6 steps) on 16 vCPUs (AMD EPYC), summing to 4.7 min.", "r²SCAN single point with band energies, 3 runs (36 atoms, 24 k-points, bands at 21 k-points): 10 to 11 s each on 16 vCPUs (AMD EPYC), summing to 32 s.", "Together these used 83 vCPU-minutes."]}}